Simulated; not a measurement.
{"formula": "Cs2Mn(SO4)2·6H2O", "space_group": "P2_1/c", "property": "orbital make-up of the electronic states", "method": {"name": "r²SCAN+U (U = 1.7 eV on Mn), with Löwdin's projections of the states", "program": "our DFT code", "known_error": "In our tests on eleven compounds of Cr to Ni, VASP's U, which acts on other orbitals than our DFT code's, gave the d states 1 to 9 points more of the valence edge, in one made the lowest empty state another band's, and moved the d states' centre up by up to 0.4 eV and the anion's p down by up to 0.6 in the five where those were compared, while another choice of orbitals often changes a share by 10 to 60% of itself."}, "notes": ["Our DFT code projects the states on free atoms' orbitals, made orthogonal by Löwdin's method, and our own script averages over energy, so counts and shares are approximate.", "A shell's centre is the mean energy of the middle 80% of its filled states, over all its element's atoms, and its marks are the means around their 10% and 90% points. Its count includes its share of the bonds, so a formally empty shell has one too.", "What a shell has below the lowest energy that is counted, as in the 2s bands of N, O and F, is left out, so its count can be short.", "Energies are from the valence-band top, and states are counted down to −12 eV, or −17 for Cs 5p. A shell may have gaps between its marks, so its centre is a mean and needn't be a level. Weight in a distant band can pull a mark far out, and the centre too.", "The U lowers the filled states of the shell that it acts on and raises the empty ones, so these figures depend on its size.", "The shares of the highest filled and the lowest empty state are means over any states that are degenerate with them. Those within 0.3 eV can differ, since a flatter band nearby can outweigh that state.", "The empty d shell of Cs isn't projected on, so the other atoms' shares take in part of that weight.", "These states are calculated without spin–orbit coupling, which would split Cs 5p.", "The remaining notes are on the crystal's structure and ground state.", "In our tests on oxides of divalent Mn or Ni, the gap in r²SCAN with a U was mostly too narrow, by up to 1.8 eV.", "r²SCAN+U can choose the wrong magnetic order, or give one to a crystal that really has none."], "caution": "Some of these results are doubtful; see the notes after them.", "values": {"filled_shells": {"Cs 5p": {"electrons_per_atom": 6.0, "centre_eV": -7.02, "lower_mark_eV": -7.3, "upper_mark_eV": -6.1}, "Mn 3d": {"electrons_per_atom": 5.2, "centre_eV": -1.86, "lower_mark_eV": -4.8, "upper_mark_eV": -0.1}, "H 1s": {"electrons_per_atom": 0.4, "centre_eV": -8.17, "lower_mark_eV": -9.4, "upper_mark_eV": -5.5}, "S 3p": {"electrons_per_atom": 1.2, "centre_eV": -6.84, "lower_mark_eV": -8.2, "upper_mark_eV": -4.9}, "O 2p": {"electrons_per_atom": 5.0, "centre_eV": -4.24, "lower_mark_eV": -8.2, "upper_mark_eV": -1.4}}, "shares_within_0.3_eV_of_the_valence_band_top_percent": {"Mn 3d": 63, "O 2p": 32, "H 1s": 1, "the rest": 5}, "shares_within_0.3_eV_of_the_conduction_band_bottom_percent": {"H 1s": 11, "O 2p": 2, "the rest": 86}, "shares_of_the_highest_filled_state_percent": {"Mn 3d": 61, "O 2p": 35, "the rest": 4}, "shares_of_the_lowest_empty_state_percent": {"H 1s": 10, "O 2p": 1, "the rest": 89}, "other_spins_edge_below_the_valence_band_top_eV": 1.28, "other_spins_edge_above_the_conduction_band_bottom_eV": 0.14, "top_and_bottom_have_opposite_spins": false}, "structure": {"cell": {"a": 6.389, "b": 12.954, "c": 9.385, "beta": 107.09}, "sites": [["Cs", "4e", 0.3546, 0.1439, 0.6327], ["Mn", "2a", 0, 0, 0], ["H", "4e", 0.025, 0.6869, 0.6576], ["H", "4e", 0.0796, 0.6012, 0.7814], ["H", "4e", 0.0897, 0.1314, 0.2425], ["H", "4e", 0.3209, 0.1026, 0.2188], ["H", "4e", 0.3182, 0.6439, 0.5206], ["H", "4e", 0.3444, 0.5659, 0.4015], ["S", "4e", 0.2615, 0.6442, 0.1023], ["O", "4e", 0.0008, 0.1139, 0.8237], ["O", "4e", 0.0614, 0.681, 0.1374], ["O", "4e", 0.1647, 0.1148, 0.1682], ["O", "4e", 0.2012, 0.5783, 0.968], ["O", "4e", 0.3041, 0.5702, 0.4944], ["O", "4e", 0.3983, 0.5825, 0.2299], ["O", "4e", 0.3917, 0.7339, 0.0797]], "relaxed_in": "r²SCAN+U (U = 1.7 eV on Mn)", "starting_structure": "a measured one from the Crystallography Open Database"}, "ground_state": {"method": "r²SCAN+U", "program": "our DFT code", "energy_above_hull_meV_per_atom": 0, "magnetic_order": "ferromagnetic", "kind_of_order_is_decided_in_this_method": false}, "notes_on_the_results": {"notes": ["The highest energy at which Cs 5p holds most of the states is −6.87 eV, with no empty range between that and the next filled states.", "The rest of the states lies in shells that aren't named, such as most elements' outer s, or in no orbital, as between the atoms. At the conduction-band bottom it is so large that the named shells are a poor description. Most metals' empty p shells aren't projected on, so their neighbours' counts and shares take in part of that weight.", "The remaining notes are on the crystal's structure and ground state.", "The magnetic order is undecided, since the lowest states are too close to rank with confidence.", "The gap depends on the order: in r²SCAN+U and on the same k-points, another state, with opposed spins and no net moment, has a gap that is 0.07 eV wider."]}, "run_times": {"this_property": ["Our DFT code, r²SCAN+U single point with density of states (62 atoms, 36 k-points, 315-point k-mesh for the density of states, spin-polarised): 5.5 min on 16 vCPUs (AMD EPYC)."]}}